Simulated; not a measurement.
{"formula": "BaLaAlO4", "space_group": "P2_12_12_1", "property": "Seebeck coefficient against doping and temperature", "of": {"carriers": "electrons"}, "method": {"name": "Boltzmann equation at a constant relaxation time, on HSE06's bands with spin–orbit coupling, as our own script fitted them to its levels and r²SCAN's", "program": "The DFT code and BoltzTraP2 26.3.1", "known_error": "In our only tests with gaps over 1 eV in r²SCAN, on three oxides and TiCoSb, whose gaps reach 2.2 eV, it fell short of all 14 measured coefficients, typically by a third. Our checks add no k-points between the lines that a note describes, so a value can occasionally be off by several times what they show, above all where many bands cross near an edge, as in a supercell."}, "notes": ["Each mass is that of one parabolic band with as many electrons and the same conductivity or Seebeck coefficient.", "The values without an axis are for grains of all orientations side by side.", "While one sign of carrier conducts, the coefficient depends on how the relaxation time changes with energy, and not on its length. The second set of values has scattering in proportion to the density of states, which in doped crystals missed measurements by more, nearly always falling short, and sometimes had the wrong sign.", "Doping only moves the Fermi level in the static crystal's bands, which is crude at 10²¹ per cm³. Phonon drag and polarons are left out, and whether the crystal can be so doped or so heated isn't calculated.", "The remaining notes are on the crystal's structure and ground state.", "The gap in r²SCAN is typically 20 to 30% too narrow, by our tests."], "caution": "Some of these results are doubtful; see the notes after them.", "structure": {"cell": {"a": 5.831, "b": 7.279, "c": 9.86}, "sites": [["Ba", "4a", 0.0126, 0.0859, 0.419], ["La", "4a", 0.0157, 0.2472, 0.8028], ["Al", "4a", 0.0174, 0.5271, 0.4161], ["O", "4a", 0.0053, 0.4154, 0.5753], ["O", "4a", 0.1177, 0.7496, 0.4492], ["O", "4a", 0.2414, 0.4359, 0.3159], ["O", "4a", 0.2409, 0.9874, 0.1726]], "relaxed_in": "r²SCAN", "starting_structure": "a calculated one from the Materials Project"}, "values": {"net_doping_per_cm3": [1e+18, 1e+19, 1e+20, 1e+21], "seebeck_coefficient_microvolt_per_K": {"300 K": [-622, -424, -230, -78], "600 K": [-710, -512, -315, -137], "900 K": [-763, -564, -367, -180]}, "seebeck_coefficient_with_scattering_by_density_of_states_microvolt_per_K": {"300 K": [-581, -383, -189, -32], "600 K": [-653, -454, -258, -79], "900 K": [-702, -504, -307, -123]}, "seebeck_coefficient_by_axis_microvolt_per_K": {"a": {"300 K": [-656, -458, -264, -107], "600 K": [-755, -557, -360, -173], "900 K": [-800, -602, -404, -208]}, "b": {"300 K": [-601, -403, -208, -58], "600 K": [-679, -481, -285, -108], "900 K": [-736, -538, -341, -160]}, "c": {"300 K": [-624, -426, -231, -68], "600 K": [-700, -502, -304, -119], "900 K": [-745, -547, -350, -160]}}, "conductivity_over_relaxation_time_1e18_per_ohm_m_s": {"300 K": [0.012, 0.12, 1.2, 12], "600 K": [0.011, 0.11, 1.1, 10], "900 K": [0.0098, 0.098, 0.98, 8.9]}, "conductivity_over_relaxation_time_by_axis_1e18_per_ohm_m_s": {"a": {"300 K": [0.0078, 0.079, 0.84, 12], "600 K": [0.01, 0.1, 1.0, 12], "900 K": [0.011, 0.11, 1.1, 11]}, "b": {"300 K": [0.014, 0.14, 1.4, 9.5], "600 K": [0.011, 0.11, 1.0, 7.8], "900 K": [0.0081, 0.08, 0.79, 6.4]}, "c": {"300 K": [0.014, 0.14, 1.5, 14], "600 K": [0.013, 0.13, 1.3, 11], "900 K": [0.011, 0.11, 1.1, 9.1]}}, "fermi_level_above_the_conduction_band_bottom_eV": {"300 K": [-0.12, -0.06, 0.01, 0.13], "600 K": [-0.3, -0.18, -0.06, 0.1], "900 K": [-0.51, -0.33, -0.14, 0.06]}, "conductivity_mass_in_electron_masses": {"300 K": [2.3, 2.3, 2.3, 2.4], "600 K": [2.5, 2.5, 2.5, 2.8], "900 K": [2.9, 2.9, 2.9, 3.2]}, "seebeck_mass_in_electron_masses": {"300 K": [2.7, 2.7, 2.7, 2.7], "600 K": [2.7, 2.7, 2.7, 2.7], "900 K": [2.7, 2.7, 2.7, 2.7]}, "highest_power_factor_over_relaxation_time_1e10_W_per_m_K2_s": {"300 K": 7.9, "600 K": 19, "900 K": 29}, "doping_at_that_power_factor_per_cm3": {"300 K": 4e+20, "600 K": 8e+20, "900 K": 1e+21}, "seebeck_coefficient_at_that_power_factor_microvolt_per_K": {"300 K": -135, "600 K": -155, "900 K": -180}, "gap_of_these_bands_eV": 6.06}, "ground_state": {"method": "r²SCAN", "program": "dft", "energy_above_hull_meV_per_atom": 0, "magnetic_order": "none"}, "notes_on_the_results": {"notes": ["The bands are r²SCAN's, corrected by a fit to HSE06's own levels at 48 k-points. Near the edges the fit misses a point that is left out of it by about 9 meV, on average.", "The bands have a gap of 6.06 eV, against a gap of 5.03 eV in r²SCAN with spin–orbit coupling. HSE06 places f bands only roughly, so these results would be unreliable if the narrow f bands of La lay near a band edge, which this calculation doesn't tell.", "Within 0.3 eV of their bottom, the conduction bands have minima at Γ (one valley), at Γ (one valley, 0.07 eV higher), at the zone-boundary point k = (0, 0, 0.5) (one valley, in one spin–orbit branch, 0.20 eV higher), at Γ (one valley, 0.26 eV higher) and further off at other points. Here k is in the reciprocal axes of the conventional cell. Valleys with a barrier of under 15 meV between them count as one. Where the coupling parts the spins, a valley that is named for a point may lie beside it. Where two bands cross, the interpolation can make the crossing look like a valley.", "The sums count the calculated bands' states within 1.2 eV of the band edges, with BoltzTraP2's limit on the Fermi function's argument (fd._FD_XMAX) set to 60. For the second set, our script finds the mean squared velocity at each energy in bins of 0.005 meV, on up to eight randomly shifted k-meshes.", "BoltzTraP2 interpolated the bands from 272 k-points that symmetry leaves distinct, and misses further points near the edges by about 1 meV. The crystal's lattice planes lie up to 9.9 Å apart, so each k-point near a band edge was put on a line of 12 across the zone, at right angles to those planes. As a check, the sums were repeated with lines of half as many, and with a Fourier series that is smoother from one line to the next, each time with other random shifts. That changes the given tables of Seebeck coefficients and conductivities by 5% or less, with a coefficient's size taken as at least 86 μV/K and at most 500.", "The highest power factor is sought among the dopings of 10¹⁷ to 10²¹ per cm³ that give the coefficient the carriers' own sign, and leave the Fermi level within 0.5 eV of the gap. At 900 K it is still rising at one of those limits."]}, "run_times": {"this_property": ["r²SCAN+SOC single point with band energies, 6 runs (28 atoms, 24 k-points): from 28 s (bands at 6 k-points) to 84 s (bands at 48 k-points) on 16 vCPUs (AMD EPYC), summing to 5.2 min.", "Gaussian-process model of a hybrid's correction to the bands, 4 runs: 1 to 3 s each on 4 vCPUs (Intel Xeon), summing to 7 s.", "HSE06+SOC single point with band energies, 6 runs (28 atoms, 12 k-points, light settings): from 2.0 min (bands at 6 k-points) to 4.0 min (bands at 9 k-points) on 32 vCPUs (AMD EPYC), summing to 18 min.", "r²SCAN+SOC single point with band energies, 3 runs (28 atoms, 24 k-points): from 93 s (bands at 54 k-points) to 2.9 min (bands at 55 k-points) on 16 vCPUs (Intel Xeon), summing to 6.3 min.", "BoltzTraP2, band interpolation and Boltzmann transport, 3 runs (28 atoms, 100 bands): from 88 s (148 irreducible k-points) to 2.2 min (272 irreducible k-points) on 4 vCPUs, summing to 5.5 min.", "BoltzTraP2, band interpolation and search for valleys (28 atoms, 100 bands, 114 irreducible k-points): 4 s on 4 vCPUs (Intel Xeon).", "Together these used 13 vCPU-hours."]}}